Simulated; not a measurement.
{"formula": "Ca2ZnPuO6", "space_group": "P2_1/c", "property": "electric field gradients and quadrupole couplings", "method": {"name": "r²SCAN+U (U = 1 eV on Pu)", "program": "dft", "known_error": "In our tests on 74 crystals, none a known magnet or with a U, 83 quadrupole couplings lay typically 10% from the measured ones, but small ones can be far off, and in four salts with nearly degenerate d orbitals Fe's Mössbauer splittings were mostly 1.6 to 3 times too large."}, "notes": ["The gradients are for atoms at rest. Vzz is the tensor's principal value of largest size. A coupling is the size of eQVzz/h, for the isotope's tabulated quadrupole moment Q (Stone, IAEA, INDC(NDS)-0833, 2021). A site's number counts its element's sites in the structure's order.", "Spin–orbit coupling is left out, which can move the gradients at and beside Pu. In our tests it moved some heavy elements' by next to nothing, and Bi's in Bi₂Se₃ by over half.", "The gradients are those of the magnetic state, whose order, uneven filling of the orbitals or slight distortion can give a site a gradient or an asymmetry that the structure's symmetry forbids. Where it makes a site's atoms differ, the largest is given. An NQR line leaves out the hyperfine field of that order, which would split it.", "The remaining notes are on the crystal's structure and ground state.", "With spin–orbit coupling a gap in r²SCAN+U is usually too narrow, so it needn't be nearer the real one than the gap without.", "r²SCAN+U can choose the wrong magnetic order, or give one to a crystal that really has none."], "caution": "Some of these results are doubtful; see the notes after them.", "values": {"sites": {"Ca": {"Vzz_1e21_V_per_m2": -2.3, "asymmetry": 0.55, "isotope": "43Ca", "quadrupole_coupling_size_MHz": 2.27, "highest_NQR_line_MHz": 0.471}, "Zn": {"Vzz_1e21_V_per_m2": 3.93, "asymmetry": 0.14, "Vzz_axis": "towards a neighbouring O", "isotope": "67Zn", "quadrupole_coupling_size_MHz": 11.6, "highest_NQR_line_MHz": 3.47}, "Pu": {"Vzz_1e21_V_per_m2": null}, "O1": {"Vzz_1e21_V_per_m2": 4.52, "asymmetry": 0.55, "isotope": "17O", "quadrupole_coupling_size_MHz": 2.8, "highest_NQR_line_MHz": 0.797}, "O2": {"Vzz_1e21_V_per_m2": 4.56, "asymmetry": 0.36, "isotope": "17O", "quadrupole_coupling_size_MHz": 2.82, "highest_NQR_line_MHz": 0.826}, "O3": {"Vzz_1e21_V_per_m2": 4.94, "asymmetry": 0.35, "isotope": "17O", "quadrupole_coupling_size_MHz": 3.06, "highest_NQR_line_MHz": 0.896}}}, "structure": {"cell": {"a": 5.557, "b": 5.707, "c": 9.617, "beta": 123.81}, "sites": [["Ca", "4e", 0.222, 0.0554, 0.7441], ["Zn", "2a", 0, 0, 0], ["Pu", "2d", 0.5, 0, 0.5], ["O", "4e", 0.1471, 0.2014, 0.4478], ["O", "4e", 0.2355, 0.7067, 0.4374], ["O", "4e", 0.3717, 0.043, 0.2587]], "relaxed_in": "r²SCAN+U (U = 1 eV on Pu)", "starting_structure": "a calculated one from the Alexandria database"}, "ground_state": {"method": "r²SCAN+U", "program": "dft", "energy_above_hull_meV_per_atom": 55, "magnetic_order": "antiferromagnetic"}, "notes_on_the_results": {"notes": ["In 10²¹ V/m², Vzz comes out as +14.2 (asymmetry 0.91) at Pu. That isn't given as a value, since the f shell may be partly filled, and this calculation can't be relied on for which of its orbitals are filled.", "Among the atoms of Zn, Vzz lies along 2 different directions.", "Where the asymmetry is near 1, Vzz's sign and axis say little.", "The remaining notes are on the crystal's structure and ground state.", "The ground state's moments on plutonium are the spins alone, without the orbital moments that spin–orbit coupling brings. The real moments on plutonium, and their order, may be quite different, or they may vanish.", "The electrons with a U may settle in several states, and this is the lowest that a search found in this cell.", "The ground state's band edges weren't searched for again with spin–orbit coupling, so its gap with that may be too wide."]}, "run_times": {"this_property": ["r²SCAN+U single point with electric field gradients (40 atoms, 80 k-points, spin-polarised): 30 s on 16 vCPUs (AMD EPYC)."]}}